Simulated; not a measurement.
{"property": "adsorption energy", "adsorbate": "TiCl4", "adsorbate_name": "titanium tetrachloride", "adsorbate_formula": "Cl4Ti", "surface": "bare cubic TaN(100), distorted", "series": ["Adsorption of compounds of Ti on bare cubic TaN(100), distorted, changing the ligands", "Adsorption of the compounds MCl4 on bare cubic TaN(100), distorted, changing the central atom M", "Adsorption of TiCl4 on the bare (100) faces of cubic nitrides and carbides, changing the compound"], "definition": "The energy of the slab with one adsorbate, less those of the relaxed clean slab and the free adsorbate, so that a negative one means binding. It has no zero-point, thermal or spin–orbit term.", "method": "Plane-wave PAW DFT, with a dipole correction and Gaussian smearing of 0.2 eV, extrapolated to none. r²SCAN+rVV10 relaxed the slabs at a cutoff of 570 eV with a Γ-centred 3×3 mesh. rev-vdW-DF2 and vdW-DF2 each relaxed the lowest structure and its references again, with no search of its own (so a looser form may be lower in it) and with the slab scaled to its own lattice, at 510 eV (570 for vdW-DF2). The free adsorbate is in a box, at Γ with 0.01 eV of smearing. The DFT code's cutoffs are the middle of a smooth edge, and its single points have its search for lower electronic states. The slab's runs have no spin, and that with the adsorbate was tested for a magnetic state.", "slab": "The slab was cut from the bulk crystal, with 3 atomic layers. The lowest is held at the bulk's places. The best arrangements from annealing with the learned potential PET-MAD-S were at most 0.01 eV lower in DFT. Its cell has 48 Ta and 48 N, and one adsorbate on one side, which is 0.65 per nm².", "search": "The learned potential PET-MAD with D3 and another learned potential proposed poses from 208 starts and 56 further moves. DFT took a few steps in 4 trials, and went on to relax 2. The search was for the whole molecule, and didn't look for its reactions, whose products may lie much lower. Starts were put in contact, so a barrier may lie between the gas and a structure here.", "known_errors": "Against 5 measured energies of small molecules on RuO₂, IrO₂ and TiN, r²SCAN+rVV10 failed our check. It missed them by 0.47 eV on average (41% of their mean), mostly binding too strongly. The other methods' errors in the energies were 31% in rev-vdW-DF2, 17% in vdW-DF2 and 36% in RPBE. None of those adsorbates had Cl or Ti. Against the RPA on its own structures, on Cu, Ru, Mo and TiN, r²SCAN+rVV10 bound molecules more strongly by 0.42 eV on average (44%, in 38 cases), and atoms and radicals by 0.45 eV (12%, in 17). rev-vdW-DF2 did so by 21% and 13%. In 70 random cases, two searches that were at least as thorough as this one differed by over 0.05 eV in five (by up to 1.2 eV, or about 50%), and in a sixth only one of them found a minimum with the molecule whole. So a lower structure is missed in a few per cent or more. In 25 cases, 1.3 to 2 times the area moved the energy by 0.02 eV on average (1%), and 0.19 at most. On ten metallic faces two more held layers moved CO's and O's energies by 0.06 eV on average (2%), and by 0.13 at most. ", "notes": ["Real cubic TaN has vacancies. This perfect, thin slab distorts, which lifts one top N in four and lowers the energy by about 0.17 eV for each top Ta. That pattern is this cell's, not a measured one, and an adsorbate can change it.", "The energies here count from a higher, metastable form."], "adsorption_energy_eV": {"r²SCAN+rVV10": -5.31, "rev-vdW-DF2": -4.71, "vdW-DF2": -3.7}, "agreement": "The 3 functionals agree on the sign. They span 1.61 eV, or 30% of r²SCAN+rVV10's value.", "log10_of_the_desorption_rate_per_s": {"about": "Only an estimate, which takes the binding energy for the barrier. Its prefactor of 1e16 per second is assumed, and could be off by two or three powers of ten. Each 0.1 eV of error in the energy is about another, and r²SCAN+rVV10 mostly binds too strongly, so the true rate is probably higher, and may lie outside the range. A reaction may come first.", "150 °C": {"r²SCAN+rVV10": -47, "range_over_the_functionals": [-47, -28]}, "300 °C": {"r²SCAN+rVV10": -31, "range_over_the_functionals": [-31, -17]}}, "in_r²SCAN+rVV10": {"geometry": {"about": "A bond here is a distance within 0.4 Å of the sum of two covalent radii, or 0.3 Å with H.", "binding": "Its Ti is bonded to 1 N and 2 Ta of the surface; 4 of its Cl are each bonded to 1 Ta of the surface.", "bonds_to_the_surface": {"adsorbate Ti (which had bonds to 4 Cl) to surface Ta (which had 5 N among its neighbours)": {"ang": [2.79, 2.79], "bond_index_ICOBI": [0.55, 0.55]}, "adsorbate Ti (which had bonds to 4 Cl) to surface N (which had bonds to 5 Ta)": {"ang": [2.03], "bond_index_ICOBI": [0.56]}, "adsorbate Cl (which had bonds to 1 Ti) to surface Ta (which had 5 N among its neighbours)": {"ang": [2.47, 2.47, 2.51, 2.51], "bond_index_ICOBI": [0.53, 0.53, 0.48, 0.48]}}, "height_of_its_lowest_Ti_over_the_outermost_N_ang": 1.55, "its_most_changed_bonds_free_and_adsorbed_ang": {"Ti–Cl": [[2.172, 2.469], [2.172, 2.469], [2.172, 2.394], [2.172, 2.394]]}, "largest_move_in_the_slab_but_for_H_ang": {"N": 0.6}, "shortest_distance_to_its_periodic_images_ang": 9.0}, "parts_of_the_energy_eV": {"straining_the_slab": 1.32, "straining_the_adsorbate": 3.53, "joining_the_two_in_those_shapes": -10.16}, "rVV10's_term_within_the_whole_eV": -0.76, "bader_charges_e": {"net_on_the_adsorbate's_atoms": -1.1, "at_its_closest_bonds_before_and_after": {"adsorbate Ti (which had bonds to 4 Cl)": [2.03, 1.6], "surface N (which had bonds to 5 Ta)": [-1.67, -1.88], "adsorbate Cl (which had bonds to 1 Ti)": [-0.51, -0.67], "surface Ta (which had 5 N among its neighbours)": [1.82, 1.86]}}, "dipole_of_the_free_adsorbate_debye": 0.0, "work_function_clean_and_covered_eV": [3.35, 3.87], "d_band_centre_of_the_clean_site_from_the_fermi_level_eV": {"Ta": 0.56}, "vibrations": {"about": "Harmonic and unscaled. The slab is fixed but for atoms bonded to the adsorbate (unless 6.5 or more times as heavy as their partner), so some modes are partly the slab's. The zero-point change is with all of it fixed. The adsorbed list has only modes with over 12% of their kinetic energy on the adsorbate, so it may lack the Ti–N stretching against the surface, in which mostly the slab's lighter atom moves. Modes against the surface are rough, and those under 100 cm⁻¹ aren't listed.", "free_per_cm": [505, 502, 502, 384, 133, 133, 133, 113, 113], "adsorbed_per_cm": [341, 333, 308, 268, 246, 240, 234, 221, 194, 169, 164, 157, 155, 145, 145, 135, 134, 126, 119, 118, 114, 107], "change_of_zero_point_energy_on_adsorption_eV": 0.04}, "structure": {"about": "In Å, from the slab's nearest atom, with z along the outward normal.", "cell_ang": [[12.409, 0.0, 0.0], [0.0, 12.409, 0.0], [0.0, 0.0, 26.0]], "adsorbate": ["Ti -0.33 0.00 2.00", "Cl 1.43 -1.67 2.43", "Cl -1.98 1.67 2.50", "Cl -1.98 -1.67 2.50", "Cl 1.43 1.67 2.43"], "nearest_atoms_of_the_slab": ["N 0.00 0.00 0.00", "Ta -1.72 -1.44 0.06", "Ta -1.72 1.45 0.06", "Ta 1.41 -1.69 -0.08", "Ta 1.41 1.69 -0.08", "N 2.94 -3.19 0.07", "N 2.94 3.19 0.07", "N -0.23 -3.13 0.12", "N -0.24 3.13 0.12", "N -3.32 -3.13 -0.02", "N -3.32 3.13 -0.02", "N 2.98 0.00 -0.01", "N -3.39 0.00 -0.03"]}}, "as_the_other_functionals_relaxed_it": {"rev-vdW-DF2": {"lattice_longer_by_percent": 0.4, "binding": "Its Ti is bonded to 1 N of the surface; 4 of its Cl are each bonded to 1 Ta of the surface.", "bond_from_its_Ti_to_N_ang": 2.02}, "vdW-DF2": {"lattice_longer_by_percent": 2.9, "bond_from_its_Ti_to_Ta_ang": 2.87}}, "orbital_levels_from_the_vacuum_eV": {"about": "An empty level within 1.2 eV of the vacuum is left out.", "r²SCAN+rVV10": {"free_adsorbate": {"highest_filled": -8.6, "lowest_empty": -4.53}}}, "runs_below": "They are those on the slab with its adsorbate, and any that ran out of memory. The references' had like inputs, and are left out with their warnings. The first steps were stopped after six on purpose, which the DFT code can call a failure.", "run_times": ["run in the DFT code that needed more memory, 10 runs: 126 to 284 s each on 8 vCPUs (AMD EPYC).", "relaxations with a learned potential, and not DFT, 2 runs (101 atoms): 1 to 32 s each on one shared H100.", "anneals by molecular dynamics, and relaxations with a learned potential, and not DFT (101 atoms): 45 s on one shared H100.", "search for poses with the learned potential PET-MAD-S 1.6.0 and D3 (101 atoms): 746 s on 16 vCPUs (AMD EPYC).", "r²SCAN+rVV10 first steps from several poses in the DFT code (101 atoms): 1,183 s on 16 vCPUs (AMD EPYC).", "r²SCAN+rVV10 relaxation (101 atoms): 365 s on 16 vCPUs (AMD EPYC).", "r²SCAN+rVV10 forces at displaced structures, for vibrations, in the DFT code (101 atoms): 7,199 s on 16 vCPUs (AMD EPYC).", "r²SCAN+rVV10 single point (101 atoms): 1,659 s on 32 vCPUs (AMD EPYC).", "rev-vdW-DF2 relaxation (101 atoms): 256 s on 16 vCPUs (AMD EPYC).", "rev-vdW-DF2 single point (101 atoms): 86 s on 16 vCPUs (AMD EPYC).", "vdW-DF2 relaxation (101 atoms): 432 s on 16 vCPUs (AMD EPYC).", "vdW-DF2 single point (101 atoms): 126 s on 16 vCPUs (AMD EPYC)."]}